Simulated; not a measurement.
{"formula": "Bi2MnF12", "space_group": "P1", "property": "lattice thermal conductivity", "of": {"temperature_K": 300}, "method": {"name": "the phonons' Boltzmann equation with three-phonon, four-phonon and isotope scattering but none by spins, and wave-like tunnelling between branches, on forces from r²SCAN+U", "program": "The DFT code, phono3py 4.13 and FourPhonon 1.3, with our own scripts for the force constants", "known_error": "In our test of r²SCAN near 300 K on 7 crystals with such strongly damped phonons, it was typically a factor of 1.4 from the measured value, and mostly too low. None of those was a metal or a magnet, or held hydrogen."}, "notes": ["The crystal is taken as perfectly ordered, and any mixing of its elements on one kind of site, as in a solid solution, would usually lower the conductivity, and greatly if their masses differ widely.", "The conductivity is a mean over directions, for the perfect lattice as it is at 0 K, whether or not that survives to this temperature.", "The force constants were fitted to the forces in 296 randomly displaced supercells, with Born charges found by perturbation theory with PBEsol+U, on the crystal as relaxed in that, with a U of 3.9 eV on Mn.", "The forces are those of the ferromagnetic state that was calculated, at 0 K. Heat that the spins carry is left out, and so is their scattering of phonons. That scattering would lower the lattice's part, above all where the spins are disordered. In our test at 300 K, MnF₂, MnO and MnTe, and NiO and Fe₂O₃ with a U, came out at 0.7 to 1.4 times their measured conductivities, but Cr₂O₃ at 3.4 times.", "The strongest bonds set the cubic forces' share, which says little of a loosely held atom.", "The carriers' medians are weighted by the heat that each mode carries, and that of the free path needn't be the product of the other two. These medians follow whichever modes still carry the heat, so more scattering can raise them.", "Branches are counted from the lowest at each wavevector.", "The phonons' mesh has 567 wavevectors, and a listed mode's share of the heat is that of all its equivalent wavevectors together. The modes nearest Γ also stand for the longer waves that the mesh misses, so their shares, and those of the lowest frequencies, depend on the mesh. The four-phonon rates are sampled at random, so the lifetime and share of a mode that is scattered mostly that way can be far off.", "Tunnelling between branches is in the conductivity, and is left out of the shares of the heat and of the medians.", "An element's sites are numbered in the order in which the structure lists them.", "The heat capacity and the diffusivity too are the vibrations' alone.", "Wavevectors q are in the reciprocal axes of the conventional cell.", "The vibrations are calculated without spin–orbit coupling, which can shift them with such heavy atoms.", "The remaining notes are on the crystal's structure and ground state.", "In our tests on five chlorides and bromides, the gap in r²SCAN with a U was up to 1.5 eV too narrow. We have tested no fluoride, whose gap may be several eV too narrow.", "r²SCAN+U can choose the wrong magnetic order, or give one to a crystal that really has none."], "caution": "Some of these results are doubtful; see the notes after them.", "values": {"conductivity_W_per_m_K": 0.8, "conductivity_by_axis_W_per_m_K": {"a": 0.98, "b": 0.56, "c": 0.84}, "principal_conductivities_W_per_m_K": [0.52, 0.91, 0.99], "isotopically_pure_conductivity_W_per_m_K": 0.8, "conductivity_in_100_nm_grains_W_per_m_K": 0.74, "conductivity_by_axis_within_one_100_nm_grain_W_per_m_K": {"a": 0.9, "b": 0.53, "c": 0.78}, "frequency_below_which_heat_is_carried_in_100_nm_grains_cm-1": {"50%": 34, "90%": 228}, "percent_of_heat_by_the_lowest_three_branches_in_100_nm_grains": 71, "lattice_thermal_diffusivity_mm2_per_s": 0.31, "isochoric_heat_capacity_MJ_per_m3_K": 2.58, "heat_carriers": {"median_free_path_nm": 7.9, "median_speed_km_per_s": 1.7, "median_lifetime_ps": 4.0, "percent_of_heat_capacity_that_carries_half_the_heat": 0.44}, "frequency_below_which_heat_is_carried_cm-1": {"50%": 31, "90%": 197}, "percent_of_heat_by_frequency_cm-1": {"0 to 50": 72, "50 to 100": 11, "100 to 150": 4, "150 to 200": 3, "200 to 250": 2, "250 to 300": 2, "300 to 350": 1, "350 to 400": 1, "over 400": 5}, "percent_of_heat_by_branch": {"1": 15, "2": 37, "3": 22, "4": 4, "5": 1, "6": 1, "7 to 45": 18}, "modes_that_carry_the_most_heat": [{"branch": 2, "at": "q = (1/9, 0, 0)", "equivalent_wavevectors": 2, "frequency_cm-1": 21, "speed_km_per_s": 3.4, "lifetime_ps": 14, "percent_of_heat": 4.6}, {"branch": 2, "at": "q = (0, 1/9, 0)", "equivalent_wavevectors": 2, "frequency_cm-1": 16, "speed_km_per_s": 2.7, "lifetime_ps": 17, "percent_of_heat": 3.7}, {"branch": 2, "at": "q = (0, 0, 1/7)", "equivalent_wavevectors": 2, "frequency_cm-1": 18, "speed_km_per_s": 3.1, "lifetime_ps": 13, "percent_of_heat": 2.8}, {"branch": 3, "at": "q = (1/9, −1/9, 0)", "equivalent_wavevectors": 2, "frequency_cm-1": 31, "speed_km_per_s": 3.5, "lifetime_ps": 7.1, "percent_of_heat": 2.7}, {"branch": 2, "at": "q = (1/9, −1/9, 0)", "equivalent_wavevectors": 2, "frequency_cm-1": 20, "speed_km_per_s": 2.8, "lifetime_ps": 11, "percent_of_heat": 2.7}, {"branch": 3, "at": "q = (0, 0, 1/7)", "equivalent_wavevectors": 2, "frequency_cm-1": 22, "speed_km_per_s": 3.7, "lifetime_ps": 8.1, "percent_of_heat": 2.5}, {"branch": 2, "at": "q = (1/9, 0, −1/7)", "equivalent_wavevectors": 2, "frequency_cm-1": 18, "speed_km_per_s": 2.5, "lifetime_ps": 13, "percent_of_heat": 2.2}, {"branch": 3, "at": "q = (0, 1/9, 0)", "equivalent_wavevectors": 2, "frequency_cm-1": 20, "speed_km_per_s": 2.6, "lifetime_ps": 9.6, "percent_of_heat": 1.9}], "heat_capacity_weighted_anharmonic_linewidth_percent_of_frequency": 7.2, "cubic_forces_at_classical_thermal_displacements_percent_of_harmonic": 18, "four_phonon_percent_of_heat_carrying_phonons_scattering": 24, "tunnelling_percent_of_conductivity": 43}, "structure": {"cell": {"a": 5.171, "b": 5.176, "c": 8.285, "alpha": 101.7, "beta": 97.57, "gamma": 108.77}, "sites": [["Bi", "1a", 0, 0, 0], ["Bi", "1a", 0.3809, -0.0401, 0.6522], ["Mn", "1a", 0.7003, 0.5283, 0.3178], ["F", "1a", 0.0134, 0.7588, 0.7196], ["F", "1a", 0.0876, 0.6926, 0.4176], ["F", "1a", 0.1988, 0.7416, 0.0536], ["F", "1a", 0.2312, 0.2201, 0.5634], ["F", "1a", 0.3335, 0.3553, 0.2193], ["F", "1a", 0.3668, 0.208, 0.8892], ["F", "1a", 0.5128, 0.7297, 0.7919], ["F", "1a", 0.6026, 0.7725, 0.4848], ["F", "1a", 0.6736, 0.2853, 0.4384], ["F", "1a", 0.754, 0.796, 0.1992], ["F", "1a", 0.7855, 0.313, 0.1558], ["F", "1a", 0.7799, 0.2187, 0.7466]], "relaxed_in": "r²SCAN+U (U = 1.7 eV on Mn)", "starting_structure": "a calculated one from the Open Quantum Materials Database"}, "ground_state": {"method": "r²SCAN+U", "program": "dft", "energy_above_hull_meV_per_atom": 28, "magnetic_order": "ferromagnetic", "kind_of_order_is_decided_in_this_method": false}, "notes_on_the_results": {"notes": ["The direction of the lowest principal value lies 17° from b.", "The conductivity would be 22% higher without four-phonon scattering, and unchanged in the relaxation-time approximation.", "Our own correction for the longest sound waves, which phono3py's mesh samples poorly, gives 10% of the conductivity.", "The grains' walls are taken to scatter every phonon. The conductivity in grains includes 0.34 W/(m K) of tunnelling, which was calculated again with the walls' scattering added to the modes' widths. The values by axis within one grain include tunnelling.", "Tunnelling isn't calculated again for the mean values without four-phonon scattering and with one isotope of each element, but is held at 0.34 W/(m K).", "By the fitted force constants, the lowest optical mode at Γ is 48 cm⁻¹, with 60% of its kinetic energy on F (12% on F3) and 38% on Bi (23% on Bi2 and 15% on Bi1); and the lowest mode of the waves that double the cell, at q = (1/2, 0, 0), is 19 cm⁻¹, with 56% of its kinetic energy on F (16% on F2 and 11% on F9) and 35% on Bi (25% on Bi2). Under 40 cm⁻¹ the fit can be off by tens of cm⁻¹, and can hide a weak instability. A mode can be low because its atoms are heavy, so these shares needn't show which atom is held most loosely.", "At 300 K its phonons are strongly damped. Heat then also shifts their frequencies, which is left out, and can change the value by a third or more.", "A separate calculation of its harmonic spectrum, by frozen waves, found no imaginary mode at its own wavevectors.", "The remaining notes are on the crystal's structure and ground state.", "The crystal's relaxation moved far from the starting structure.", "Learned potentials relaxed some other structures of this formula and put them higher, and DFT didn't calculate them, so one may still be lower.", "The magnetic order is undecided, since the lowest states are too close to rank with confidence.", "The gap depends on the order: in r²SCAN+U and on the same k-points, another state, with opposed spins and no net moment, has a gap that is 0.05 eV wider."]}, "run_times": {"this_property": ["Drawing of randomly displaced supercells: 4 s on 4 vCPUs (AMD EPYC).", "r²SCAN+U single point, 300 runs (spin-polarised): from 11 s (45 atoms, 2×2×2 k-mesh) to 2.8 min (75 atoms, 18 k-points) on 16 vCPUs (Intel Xeon), summing to 3.0 h.", "PBEsol+U single point (15 atoms, 60 k-points, spin-polarised): 39 s on 4 vCPUs (Intel Xeon).", "PBEsol+U single point (15 atoms, 196 k-points, spin-polarised): 39 s on 16 vCPUs (Intel Xeon).", "PBEsol+U relaxation (15 atoms, 60 k-points, spin-polarised, 10 steps): 43 s on 16 vCPUs (Intel Xeon).", "PBEsol+U single point with band energies, 3 runs (15 atoms, 196 k-points, spin-polarised): from 29 s (bands at 15 k-points) to 2.4 min (bands at 197 k-points) on 16 vCPUs (Intel Xeon), summing to 3.7 min.", "PBEsol+U DFPT permittivity and Born charges with their ground state (15 atoms, 90 k-points, further k-points of its own for the field's response, spin-polarised): 3.3 min on 16 vCPUs (Intel Xeon).", "phono3py and FourPhonon, phonon Boltzmann transport with three-phonon scattering and randomly sampled four-phonon processes, after a fit of force constants to given forces (15 atoms, 567 three-phonon q-points): 24 min on 32 vCPUs (AMD EPYC).", "Together these used 63 vCPU-hours."]}}